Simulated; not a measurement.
{"formula": "Sr2BN2F", "space_group": "Pnma", "property": "point defect", "of": {"defect": "B vacancy"}, "method": {"name": "r²SCAN supercell at one k-point, searched from several starting structures in PBEsol, corrected for its size, and set against HSE06's band edges", "program": "VASP 6.6.1, with our DFT code for the band edges and the permittivity, our DFT code for the search for higher spins, and pydefect 0.10.1 for the correction", "known_error": "This sort of defect wasn't checked systematically, but donors' levels deeper than 0.1 eV were 0.4 eV from measured ones on average, and anion vacancies' 0.6 eV, and localised holes were up to 0.8 eV too deep; formation energies were 0.5 eV off for Schottky and Frenkel pairs, nearly all in halides, and a like calculation of neutral oxygen vacancies was 0.8 eV off."}, "notes": ["Charges from +3 to −3 were calculated, in a supercell of 72 atoms whose images lie 9.9 Å apart. There, at one mean-value k-point, away from Γ, VASP relaxed 33 defect structures with PBEsol, and then, with r²SCAN, the best at each charge that the defect held. A relaxation stops, often at its first step in the second functional, once it is predicted to gain under 4 meV more in the first or 8 meV in the second, and that gain is counted. One that runs out of steps may have up to 50 meV left. The size correction (after Kumagai and Oba) uses a static permittivity of 9.4 to 10.4 by axis.", "The remaining notes are on the crystal's structure and ground state.", "The gap in r²SCAN is typically 20 to 30% too narrow, by our tests."], "caution": "Some of these results are doubtful; see the notes after them.", "structure": {"cell": {"a": 9.865, "b": 3.908, "c": 10.197}, "sites": [["Sr", "4c", 0.0262, 0.25, 0.1616], ["Sr", "4c", 0.1767, 0.25, 0.5201], ["B", "4c", 0.2289, 0.25, 0.8276], ["N", "4c", 0.1472, 0.25, 0.9337], ["N", "4c", 0.3173, 0.25, 0.7293], ["F", "4c", 0.4538, 0.25, 0.1005]], "relaxed_in": "r²SCAN", "starting_structure": "a measured one from the Crystallography Open Database"}, "values": {"host_band_gap_eV": 3.74, "stable_charges": [2, 1, 0, -1, -3], "further_charges_may_be_stable": true, "transition_levels": [{"charges": "+2/+1", "above_valence_band_eV": 0.89, "below_conduction_band_eV": 2.85}, {"charges": "+1/0", "above_valence_band_eV": 2.45, "below_conduction_band_eV": 1.29}, {"charges": "0/-1", "above_valence_band_eV": 2.78, "below_conduction_band_eV": 0.96}, {"charges": "-1/-3", "above_valence_band_eV": 3.68, "below_conduction_band_eV": 0.06}], "formation_energy_with_fermi_level_at_valence_band_top_eV": {"+2": -1.66, "+1": -0.77, "0": 1.68, "-1": 4.46, "-3": 11.82}, "formation_energy_with_fermi_level_in_mid_gap_eV": 1.1, "growth_for_these_energies": {"favours_the_defect": "most", "chemical_potentials_from_elements_at_0_K_eV": {"B": -2.94}, "in_equilibrium_with": ["N₂ gas at 1000 K and 1 bar", "solid Sr₂NF (structure by analogy)"]}, "opposite_growth": {"chemical_potentials_from_elements_at_0_K_eV": {"B": -0.52}, "in_equilibrium_with": ["solid SrF₂ from the Materials Project", "solid BN from the Materials Project", "solid SrB₆ from the Materials Project"], "adds_to_formation_energy_eV": 2.43}, "unpaired_electrons": {"+2": 1, "+1": 2, "0": 1, "-1": 0, "-3": 0}, "capture_of_a_carrier": {"charge_before": 0, "captures": "hole", "zero_phonon_line_eV": 2.45, "relaxation_energy_eV": 0.9, "mean_phonon_energy_meV": 55, "huang_rhys_factor": null, "classical_barrier_to_nonradiative_capture_eV": null, "emission_peak_if_radiative_eV": 1.56, "emission_width_at_300_K_eV": 0.59}}, "ground_state": {"method": "r²SCAN", "program": "our DFT code", "energy_above_hull_meV_per_atom": 0, "magnetic_order": "none"}, "notes_on_the_results": {"notes": ["Aligned by the mean electrostatic potential, HSE06's valence-band top lies 0.49 eV below r²SCAN's, and its conduction-band bottom 0.20 eV above r²SCAN's, whose gap is 3.05 eV with the supercell's settings. Unless it is said below, a deep level stays put while those edges move, so its depth changes by that edge's shift.", "The level (−1/−3) takes more than one electron at once (negative U), and there the charge −2 lies 0.14 eV higher with its hole self-trapped (and its self-interaction taken out).", "At a charge of −3, its 2 nearest N (at first 1.34 Å away) move about 0.3 Å outwards. At a charge of −1, one N atom nearby moves 1.6 Å, into the empty site, and then has 1 N at 1.40 Å. At a charge of 0, with one unpaired electron and 86% of the atoms' spin on two N, one N atom nearby moves 1.6 Å, into the empty site, and then has 1 N at 1.31 Å. At a charge of +1, with two unpaired electrons and 89% of the atoms' spin on two N, one N atom nearby moves 1.5 Å, into the empty site, and then has 1 N at 1.26 Å. At a charge of +2, with one unpaired electron and 94% of the atoms' spin on two N, its 2 nearest N (at first 1.34 Å away) move about 0.75 Å inwards, and two N have formed a bond of 1.18 Å.", "Where a closed shell's last filled and first empty orbitals lay close in energy and were at least partly localised, our DFT code relaxed it in r²SCAN both without spin and as a triplet. For the charge of +3, where they lay 0.23 eV apart, the triplet puts a hole into the valence band, and so isn't counted as a state of the defect; its total energy is 0.41 eV higher than the closed shell's. No state with opposed spins and no net moment was sought.", "The energy for the charge of −2 is that of a trapped hole, with its self-interaction taken out.", "At a charge of 0 the defect can capture a hole from the valence-band top, which frees 2.45 eV. The atoms then move, by 3.2 amu^½ Å in mass-weighted distance, and give 0.90 eV to phonons, so the emission peaks at 1.56 eV. Of that relaxation, 0.36 eV is the correction for the cell's size, mostly for the ions' polarisation beyond it. The motion and its forces are only those within the cell. By the forces that set off that motion, the phonons' mean energy is 55 meV. That makes the band 0.52 eV wide at half its height in the cold, and 0.59 eV at 300 K. The classical barrier to capture and the Huang–Rhys factor are too sensitive to the small forces that were left on the initial structure to be given. Any error in HSE06's gap passes into these energies. Stiff modes rule the phonons' mean energy, so a Huang–Rhys factor made from it would be a lower bound. The hole is taken from its band's edge, though by this method it first traps itself in this crystal, by 0.23 eV, which would lower the zero-phonon line by as much. In our tests in GaN, this method's emission peaks were 0.15 to 0.9 eV too low.", "At a charge of −1 or above, the vacancy's holes can bond the anions around it in many ways. So further starting structures brought those anions together, or moved one towards the empty site. The most promising new structures, if any, were also relaxed in r²SCAN, and count where it finds them clearly lower. A still lower one isn't ruled out. That near the conduction-band bottom, and at so high a charge, (−1/−3) may not lie in the gap at all, given the error of the correction for the cell's size.", "This method gives each carrier all of its band edge's move from r²SCAN to HSE06, or none of it, though a carrier may really take a part. Carriers that several atoms near the defect share are given none, which may leave the calculated state too low at a charge of +3 and +2. So the energy at a charge of +3 turns on that, and isn't settled.", "These numbers aren't settled, and are only for information. With the Fermi level at the valence-band top, the formation energy came out at −1.45 eV at a charge of +3.", "With the Fermi level at the valence-band top, the formation energy is 8.28 eV at a charge of −2. By these runs that charge is never stable.", "F₂ and N₂ are taken as no richer than at 1000 K and 1 bar, and all else is at 0 K. With the Fermi level less than 0.83 eV above the valence-band top its energy is below zero, so it would form until it had pushed the Fermi level back.", "The size correction reaches 1.8 eV, so the energy at a charge of −3 is less sure. The level (−1/−3) lies inside r²SCAN's own conduction band, and would leave the gap if it moved with that edge to HSE06's. Each charge's spin was chosen at a k-point that splits degenerate levels, and in PBEsol unless another came close there or a triplet was run as above, so a higher one may be the true one. Only the nearest neighbours are listed, so longer bonds may be left out. HSE06 often makes so wide a gap too narrow, by a few tenths of an eV or, in the widest, by over 2 eV, so levels may lie further from one edge or both than is given, and one just inside the true gap may be missed. The edges' error also passes into the formation energies of charged states, and of those with a shallow or localised carrier."]}, "run_times": {"this_property": ["Our DFT code, r²SCAN single point (24 atoms, 24 k-points): 14 s on 4 vCPUs (AMD EPYC).", "Our DFT code, HSE06 single point (24 atoms, 12 k-points): 58 s on 16 vCPUs (AMD EPYC).", "Our DFT code, r²SCAN single point with band energies (24 atoms, 48 k-points, bands at 4 k-points): 24 s on 4 vCPUs (AMD EPYC).", "Our DFT code, r²SCAN DFPT Γ-point phonons, permittivity and Born charges with their ground state (24 atoms, 24 k-points, further k-points of its own for the field's response): 51 s on 16 vCPUs (AMD EPYC).", "pydefect, finite-size charge corrections, 43 runs: 2 to 7 s each on 4 vCPUs, summing to 1.9 min.", "Our DFT code, r²SCAN relaxation of a supercell's atoms, to compare its spins, 2 runs (71 atoms, 1 k-point): 72 s (2 steps) and 7.5 min (spin-polarised, 6 steps) on 4 vCPUs (Intel Xeon).", "Its runs, timed or not, include those on the perfect crystal, and any on an element, but not those behind its hull of competing phases."]}}